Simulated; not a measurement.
{"formula": "CoBe12", "space_group": "I4/mmm", "property": "electric field gradients and quadrupole couplings", "method": {"name": "r²SCAN", "program": "dft", "known_error": "In our tests on 74 crystals, 83 quadrupole couplings of various elements lay typically 10% from the measured ones, and within 25% four times in five, though small ones can be far off."}, "notes": ["The gradients are for atoms at rest. Vzz is the tensor's principal value of largest size. A coupling is the size of eQVzz/h, for the isotope's tabulated quadrupole moment Q (Stone, IAEA, INDC(NDS)-0833, 2021). A site's number counts its element's sites in the structure's order.", "The remaining notes are on the crystal's structure and ground state.", "r²SCAN puts the magnetic metals Cr, Fe and Co too low in energy beside many of their compounds, so one that has been made can seem unstable, most of all where that element is among its competing phases."], "caution": "Some of these results are doubtful; see the notes after them.", "values": {"sites": {"Co": {"Vzz_1e21_V_per_m2": 0.39, "asymmetry": 0.0, "Vzz_axis": "along c", "isotope": "59Co", "quadrupole_coupling_size_MHz": 3.98, "highest_NQR_line_MHz": 0.853}, "Be1": {"Vzz_1e21_V_per_m2": 0.29, "asymmetry": 0.59, "isotope": "9Be", "quadrupole_coupling_size_MHz": 0.365, "highest_NQR_line_MHz": 0.193}, "Be2": {"Vzz_1e21_V_per_m2": -0.16, "asymmetry": 0.65, "isotope": "9Be", "quadrupole_coupling_size_MHz": 0.202, "highest_NQR_line_MHz": 0.108}, "Be3": {"Vzz_1e21_V_per_m2": 0.25, "asymmetry": 0.88, "isotope": "9Be", "quadrupole_coupling_size_MHz": 0.324, "highest_NQR_line_MHz": 0.182}}}, "structure": {"cell": {"a": 7.144, "c": 4.075}, "sites": [["Co", "2a", 0, 0, 0], ["Be", "8f", 0.25, 0.25, 0.25], ["Be", "8i", 0.3449, 0, 0], ["Be", "8j", 0.2874, 0.5, 0]], "relaxed_in": "r²SCAN", "starting_structure": "a calculated one from the Materials Project"}, "ground_state": {"method": "r²SCAN", "program": "dft", "energy_above_hull_meV_per_atom": 59, "magnetic_order": "none"}, "notes_on_the_results": {"notes": ["At Co, a coarser mesh of k-points changes the gradient by 8%.", "By Löwdin's projections, Co's d orbitals hold 7.85 electrons, and dxy + dx²−y² − (dxz + dyz)/2 − dz² is +0.01, with z along the axis of Vzz. These counts move charge from anions to cations, so they compare only between sites with like neighbours, and to about 0.03 electron. A positive imbalance makes Vzz more positive, but uneven p orbitals, which aren't counted, often outweigh it.", "At Be1, Be2 and Be3, a coarser mesh of k-points may change the gradient by up to a quarter, or by 0.04 × 10²¹ V/m² where it is small.", "Where the asymmetry is near 1, Vzz's sign and axis say little."]}, "run_times": {"this_property": ["r²SCAN single point with electric field gradients (13 atoms, 2,048 k-points): 6 s on 16 vCPUs (AMD EPYC).", "r²SCAN single point with electric field gradients (13 atoms, 864 k-points): 10 s on 4 vCPUs (AMD EPYC).", "r²SCAN single point (13 atoms, 864 k-points): 13 s on 4 vCPUs (AMD EPYC).", "Together these used 3.1 vCPU-minutes."]}}